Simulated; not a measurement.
{"formula": "KAgClF", "space_group": "P6_3mc", "property": "relaxed structure and formation energy", "method": {"name": "r²SCAN+rVV10", "program": "dft"}, "notes": ["A learned potential took the relaxation's first steps, and DFT finished it. No distortion of lower symmetry was looked for, except any that an order of spins or orbitals brings, so the crystal may be unstable against one.", "The hull is built from a list of measured and predicted phases of these elements, in the same method. Most of those were relaxed by a learned potential and then loosely by DFT, which in a few left the potential's cell as it was.", "In our tests the cohesive energies of 22 transition metals missed by 0.4 eV per atom on average, and a compound carries its elements' errors in proportion.", "The formation energy is relative to bcc K, fcc Ag, Cl₂ molecules and F₂ molecules.", "Our list of phases has no other structure of this formula, so none was compared.", "r²SCAN+rVV10 puts Cu's and Ag's filled d levels too high, so such a compound's gap is typically 1 to 2 eV too narrow, and can close."], "values": {"formation_energy_eV_per_atom": -1.747, "energy_above_hull_meV_per_atom": 73, "cohesive_energy_eV_per_atom": 3.32, "band_gap_eV": 2.39, "gap_is_direct": true, "least_direct_gap_eV": 2.39, "density_g_per_cm3": 3.75, "volume_Å3_per_atom": 22.3, "magnetic_order": "none", "dimensions_of_bonding": 3, "is_polar": true, "nearest_neighbours_Å": {"Ag–F": 2.28, "K–F": 2.54, "Ag–Cl": 2.58}, "neighbours": {"K": "3 F at 2.54 Å and 4 Cl (3 at 3.30 and 1 at 3.32 Å)", "Ag": "1 F at 2.28 Å and 3 Cl at 2.58 Å [AgFCl₃ tetrahedron, angles 103 to 115°]", "Cl": "3 Ag at 2.58 Å and 4 K (3 at 3.30 and 1 at 3.32 Å)", "F": "1 Ag at 2.28 Å and 3 K at 2.54 Å"}, "shortest_distances_of_other_pairs_Å": {"K–Ag": 3.7}, "lowest_mixture_of_other_formulas": [{"formula": "AgCl", "space_group": "Fm-3m", "share_of_atoms": 0.5, "formation_energy_eV_per_atom": -0.673, "structure_is_from": "the Materials Project"}, {"formula": "KF", "space_group": "Fm-3m", "share_of_atoms": 0.5, "formation_energy_eV_per_atom": -2.967, "structure_is_from": "the Materials Project"}], "energy_above_that_mixture_meV_per_atom": 73}, "structure": {"cell": {"a": 4.344, "c": 10.921}, "sites": [["K", "2b", "1/3", "2/3", 0], ["Ag", "2a", 0, 0, 0.2486], ["Cl", "2b", "1/3", "2/3", 0.3037], ["F", "2a", 0, 0, 0.0397]], "relaxed_in": "r²SCAN+rVV10", "before_relaxation": {"source": "a calculated one from the Alexandria database", "space_group": "P6_3mc", "cell": {"a": 4.28, "c": 12.705}, "sites": [["K", "2b", "1/3", "2/3", 0], ["Ag", "2a", 0, 0, 0.2417], ["Cl", "2b", "1/3", "2/3", 0.3117], ["F", "2a", 0, 0, 0.0602]]}}, "notes_on_the_results": {"notes": ["Through its 3 Cl and 1 F, Ag shares corners with 6 Ag (Ag–Cl–Ag 115°). That count leaves out K.", "No moments survive from a start with parallel spins.", "The band gap is direct, at Γ."], "on_the_method": {"known_error": "On compounds with a large volume per atom in our tests, it missed measured formation enthalpies by 0.06 eV per atom and volumes by 1.7% on average. Its competing phases and elements may have used any of our builds. Put on one zero, their energies agreed within 0.13 meV per atom in nine of ten, but about one magnetic run in fifty ended in another state."}}, "run_times": {"relaxation_and_ground_state": ["The learned potential PET-MAD, first guess at the structure, which DFT may not use (8 atoms): 16 s on 4 vCPUs (AMD EPYC).", "r²SCAN+rVV10 single point, 2 runs (8 atoms): 17 s (72 k-points, spin-polarised) and 19 s (324 k-points) on 4 vCPUs (Intel Xeon).", "r²SCAN+rVV10 relaxation, 2 runs (8 atoms): 9 s (81 k-points, 2 steps) and 32 s (72 k-points, 9 steps) on 4 vCPUs (Intel Xeon).", "r²SCAN+rVV10 single point with band energies, 2 runs (8 atoms, 81 k-points): 9 s (bands at 3 k-points) and 16 s (bands at 48 k-points) on 4 vCPUs (Intel Xeon).", "Together these used 7.9 vCPU-minutes."]}}